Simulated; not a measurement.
{"formula": "Zr3Br2Cl4", "space_group": "P3m1", "property": "band gap", "method": {"name": "HSE06, without phonons or spin–orbit coupling, but for the values that name the coupling", "program": "dft", "known_error": "In our tests on 150 semiconductors to which it gave 1 to 4 eV, HSE06 missed the measured gap by 0.3 eV on average, and was up to about 1 eV too narrow in ionic ones."}, "notes": ["HSE06's band edges were sought on its k-mesh, at points where the ground state's bands lie at or near their edges, and where its own levels pointed to a narrower gap. So a place that symmetry doesn't fix is usually taken from those bands, and is only rough.", "Coordinates of k are in the reciprocal axes of the conventional cell."], "caution": "The crystal's structure or ground state is in some doubt; see the notes after the results.", "values": {"band_gap_eV": 1.02, "gap_type": "indirect", "valence_top_at": "H", "conduction_bottom_at": "near k = (0.13, 0.13, 0)", "least_direct_gap_eV": 1.91, "least_direct_gap_at": "near k = (0.13, 0.13, 0)", "band_gap_with_spin_orbit_eV": 0.99}, "structure": {"cell": {"a": 3.438, "c": 20.348}, "sites": [["Zr", "1a", 0, 0, 0], ["Zr", "1a", 0, 0, 0.3539], ["Zr", "1b", "1/3", "2/3", 0.67], ["Br", "1b", "1/3", "2/3", 0.0919], ["Br", "1b", "1/3", "2/3", 0.9081], ["Cl", "1a", 0, 0, 0.5868], ["Cl", "1a", 0, 0, 0.7532], ["Cl", "1b", "1/3", "2/3", 0.2707], ["Cl", "1b", "1/3", "2/3", 0.4372]], "relaxed_in": "r²SCAN+rVV10", "starting_structure": "a calculated one from the Alexandria database"}, "ground_state": {"method": "r²SCAN+rVV10", "program": "dft", "energy_above_hull_meV_per_atom": 16, "band_gap_eV": 0.69, "magnetic_order": "none"}, "notes_on_the_results": {"notes": ["The gap with spin–orbit coupling is HSE06's, less the 0.03 eV that the coupling takes from the gap in r²SCAN on this structure.", "The remaining notes are on the crystal's structure and ground state.", "The crystal's relaxation moved far from the starting structure."]}, "run_times": {"this_property": ["HSE06 single point with band energies (9 atoms, 144 k-points, bands at 5 k-points): 79 s on 16 vCPUs (Intel Xeon).", "r²SCAN single point, 2 runs (9 atoms): 5 s (98 k-points) and 7 s (225 k-points) on 4 vCPUs (AMD EPYC).", "r²SCAN single point with band energies, 3 runs (9 atoms, 144 k-points): from 7 s (bands at 12 k-points) to 20 s (bands at 102 k-points) on 4 vCPUs (AMD EPYC), summing to 36 s.", "r²SCAN+SOC single point with band energies (9 atoms, 144 k-points, with a search for the band edges over many further k-points): 36 s on 16 vCPUs (Intel Xeon).", "Together these used 34 vCPU-minutes.", "Of these, the runs added for a study of the band edges with spin–orbit coupling (methods run: r²SCAN, r²SCAN+SOC) used 13 vCPU-minutes.", "A calculation may also rest on runs that weren't added for it."]}}